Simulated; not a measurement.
{"formula": "CaAg2RhF8", "space_group": "P2/m", "property": "orbital make-up of the electronic states", "method": {"name": "r²SCAN, with Löwdin's projections of the states", "program": "our DFT code", "known_error": "In our tests on 61 crystals, our DFT code and VASP agreed within 0.05 eV on a centre and 1 point on a share nine times in ten, but another choice of orbitals often changes a share by 10 to 60% of itself, and typically moves a centre by 0.1 eV, or by 0.3 for an early metal's d and 0.7 for a metal's p."}, "notes": ["Our DFT code projects the states on free atoms' orbitals, made orthogonal by Löwdin's method, and our own script averages over energy, so counts and shares are approximate.", "A shell's centre is the mean energy of the middle 80% of its filled states, over all its element's atoms, and its marks are the means around their 10% and 90% points. Its count includes its share of the bonds, so a formally empty shell has one too.", "What a shell has below the lowest energy that is counted, as in the 2s bands of N, O and F, is left out, so its count can be short.", "Energies are from the Fermi level, and states are counted down to −12 eV. A shell may have gaps between its marks, so its centre is a mean and needn't be a level. Weight in a distant band can pull a mark far out, and the centre too.", "Densities of states are of both spins, and are converged to about 5%, except beside narrow peaks and in dips. Those at the Fermi level are averaged over about 0.1 eV, so beside a steep edge they take in its tail.", "The rest of the states lies in shells that aren't named, such as most elements' outer s, or in no orbital, as between the atoms. Most metals' empty p shells aren't projected on, so their neighbours' counts and shares take in part of that weight.", "The empty d shell of Ca is projected on for the shares, and not for the counts.", "The d shell of Ca is wide enough to take in part of the neighbours' states, so its weight at the Fermi level can be too high.", "The remaining notes are on the crystal's structure and ground state.", "Without a U, r²SCAN can turn an insulating oxide or halide with moments into a metal.", "r²SCAN can give a metal moments that are too large, or that the real one lacks, and can choose the wrong order."], "caution": "The crystal's structure or ground state is in some doubt; see the notes after the results.", "values": {"filled_shells": {"Ag 4d": {"electrons_per_atom": 9.7, "centre_eV": -1.78, "lower_mark_eV": -4.2, "upper_mark_eV": -0.8}, "Rh 4d": {"electrons_per_atom": 6.9, "centre_eV": -2.34, "lower_mark_eV": -6.4, "upper_mark_eV": -0.3}, "F 2p": {"electrons_per_atom": 5.6, "centre_eV": -4.32, "lower_mark_eV": -6.0, "upper_mark_eV": -2.3}}, "states_at_the_fermi_level_per_eV_per_atom": 0.28, "mean_states_per_eV_per_atom_in_ranges_from_the_fermi_level": {"−1.5 to 0 eV": 0.76, "−0.3 to 0 eV": 0.5, "0 to 0.3 eV": 0.24, "0 to 1.5 eV": 0.056}, "shares_at_the_fermi_level_percent": {"Ag 4d": 36, "Rh 4d": 34, "F 2p": 28, "the rest": 2}, "states_at_the_fermi_level_per_eV_per_atom_of_its_element": {"Ag 4d": 0.61, "Ca 3d": 0.007, "Rh 4d": 1.16, "F 2p": 0.12}}, "structure": {"cell": {"a": 4.453, "b": 6.952, "c": 5.452, "beta": 96.82}, "sites": [["Ag", "2i", 0, 0.2568, 0], ["Ca", "1g", 0.5, 0, 0.5], ["Rh", "1h", 0.5, 0.5, 0.5], ["F", "2m", 0.063, 0, 0.2524], ["F", "2n", 0.1187, 0.5, 0.2815], ["F", "4o", 0.4026, 0.2826, 0.7121]], "relaxed_in": "r²SCAN", "starting_structure": "a calculated one from the Alexandria database"}, "ground_state": {"method": "r²SCAN", "program": "our DFT code", "energy_above_hull_meV_per_atom": 42, "magnetic_order": "ferromagnetic", "kind_of_order_is_decided_in_this_method": false}, "notes_on_the_results": {"notes": ["Within 1.5 eV of the Fermi level the density of states, per eV and atom and averaged over about 0.1 eV, is highest (1.18) at the lower end of that range. Within 1.5 eV of the Fermi level it is lowest (0.000) at +1.35 eV.", "The remaining notes are on the crystal's structure and ground state.", "The magnetic order is undecided, since the lowest states are too close to rank with confidence.", "The ground state's Fermi level lies about 0.4 eV below a gap of about 1.9 eV, with 1 hole between them for every 12 atoms."]}, "run_times": {"this_property": ["Our DFT code, r²SCAN single point with density of states, 2 runs (12 atoms, 280 k-points, 1,800-point k-mesh for the density of states, spin-polarised): 84 s to 2.1 min each on 16 vCPUs (AMD EPYC).", "Of these, the runs added for the analysis of the shells (methods run: r²SCAN) used 22 vCPU-minutes.", "Of these, the runs added for the analysis of the Fermi level (methods run: r²SCAN) used 33 vCPU-minutes.", "A calculation may also rest on runs that weren't added for it."]}}